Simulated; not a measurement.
{"formula": "Li4RaBi2", "space_group": "R-3m", "property": "refractive index and optical absorption", "method": {"name": "r²SCAN with spin–orbit coupling, by independent particles, with the shift that would give HSE06's gap without the coupling, and without excitons, local fields or phonons", "program": "dft", "known_error": "In our tests it missed 15 measured gaps of compounds of Tl, Pb or Bi by 0.4 eV on average, mostly too low, and eight refractive indices were 4% too high."}, "notes": ["Each transition is smeared by 0.1 eV, which limits how well an onset is placed.", "The remaining notes are on the crystal's structure and ground state.", "Nearly all the compounds of Ra from which the hull is built are copies of like elements' compounds, so a missing competing phase is likelier than usual.", "The ground state's two gaps alone don't show whether spin–orbit coupling has inverted the bands.", "Without spin–orbit coupling, the gap in r²SCAN+rVV10 of a compound of Pb, Bi or Po can be far wider than the real one, as it is in PbTe and Bi₂Te₃.", "With spin–orbit coupling a gap in r²SCAN+rVV10 is usually too narrow, unless the bands are inverted, so it needn't be nearer the real one than the gap without."], "values": {"refractive_index_at_long_wavelengths": 3.31, "electronic_permittivity": 10.9, "refractive_index_at_589_nm": 3.6, "refractive_index_at_589_nm_by_polarisation": {"across c": 3.7, "along c": 3.41}, "birefringence_at_long_wavelengths": 0.253, "birefringence_at_589_nm": 0.293, "abbe_number": null, "onset_of_direct_absorption_at_1_per_μm_eV": 0.7, "onset_above_band_gap_eV": 0.4, "onset_of_direct_absorption_at_10_per_μm_eV": 1.54, "direct_absorption_at_589_nm_per_μm": 30, "efficiency_of_an_ideal_solar_cell_0.5_μm_thick_by_direct_absorption_percent": 4.5}, "structure": {"cell": {"a": 4.884, "c": 27.253}, "sites": [["Li", "6c", 0, 0, 0.1377], ["Li", "6c", 0, 0, 0.4362], ["Ra", "3a", 0, 0, 0], ["Bi", "6c", 0, 0, 0.2433]], "relaxed_in": "r²SCAN+rVV10", "starting_structure": "a guess, made by putting other elements into another crystal's structure, with its cell estimated from like compounds, by learned potentials and a fit to DFT's volumes"}, "ground_state": {"method": "r²SCAN+rVV10", "program": "dft", "energy_above_hull_meV_per_atom": 0, "magnetic_order": "none"}, "notes_on_the_results": {"notes": ["No transition is moved, since without the coupling the least direct gap is already 0.95 eV, as in HSE06. The coupling narrows r²SCAN's least direct gap by 0.53 eV, to 0.41 eV. It narrows r²SCAN's band gap by 0.55 eV, and the same change turns the 0.85 eV in HSE06 into 0.31 eV.", "Some polarisation reaches 1 per μm at 0.66 eV, and at 0.80 eV all of them do, a spread of 0.14 eV. By axis, it is first reached at 0.80 eV across c and 0.66 eV along c.", "Up to 7 eV, the mean ε₂, smoothed by 0.1 eV, has a peak of 11 at 2.5 eV.", "Light of 589 nm lies above the direct gap, so the index there is the real part of a complex one, which we haven't tested and which can change fast with the wavelength. The mean index doesn't rise from 656 nm to 486, where it is 3.80 and 3.27, so it has no Abbe number.", "Sunlight (AM1.5G) offers 68.9 mA/cm² above the band gap of 0.31 eV, of which a film 500 nm thick on a mirror, with no reflection at its front, absorbs 59.8 by direct transitions. With only the radiative loss of a perfect absorber with that gap, a film's efficiency would be 4.5%.", "Without the coupling, by the same functional and shift, absorption would reach 1 per μm at 1.21 eV, which is 0.36 eV above its band gap of 0.85 eV; at 589 nm the absorption would be 25 per μm and the index 4.01; a film's efficiency would be 21.9%."]}, "run_times": {"this_property": ["r²SCAN single point, 2 runs (7 atoms): 5 s (50 k-points) and 10 s (256 k-points) on 4 vCPUs (Intel Xeon).", "r²SCAN single point with band energies, 2 runs (7 atoms, 196 k-points): 13 s (bands at 24 k-points) and 20 s (bands at 94 k-points) on 4 vCPUs (Intel Xeon).", "HSE06 single point with band energies (7 atoms, 100 k-points, bands at 1 k-point): 12 s on 16 vCPUs (Intel Xeon).", "r²SCAN+SOC single point with band energies (7 atoms, 100 k-points, with a search for the band edges over many further k-points): 62 s on 16 vCPUs (Intel Xeon).", "r²SCAN+SOC ground state and band symmetries (7 atoms, 6×6×6 k-mesh): 33 s on 16 vCPUs (Intel Xeon).", "r²SCAN+SOC single point with independent-particle optics (7 atoms, 196 k-points, 12,544-point k-mesh for the optics, 80 empty bands): 19 min on 32 vCPUs (Intel Xeon).", "r²SCAN single point with independent-particle optics (7 atoms, 196 k-points, 12,544-point k-mesh for the optics, 40 empty bands): 2.4 min on 16 vCPUs (Intel Xeon).", "r²SCAN single point with independent-particle optics (7 atoms, 196 k-points, 40 empty bands, k·p interpolation between the k-points): 5.1 min on 4 vCPUs (Intel Xeon).", "Together these used 12 vCPU-hours."]}}